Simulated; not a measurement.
{"formula": "FeP4", "space_group": "P2_1/c", "property": "relaxed structure and ground state", "method": {"name": "optB86b-vdW", "program": "VASP 6.6.1", "in_general": "The crystal is relaxed with density functional theory in VASP, a plane-wave PAW code, using optB86b-vdW, a nonlocal van der Waals functional, with spin. DFT starts from a learned potential's guess (PET-MAD or PET-OMat) where that lies near the starting structure, and from the starting structure too where the guess goes far. A few collinear magnetic orders are tried wherever a moment survives, and the relaxation keeps the starting symmetry unless such an order lowers it. All this is at 0 K, for perfectly ordered crystals, without zero-point energy, spin–orbit coupling or a Hubbard U. VASP gives the energies, forces and stresses, and our own optimiser moves the atoms and the cell, with the stress corrected for the finite cutoff."}, "values": {"volume_Å3_per_atom": 14.42, "density_g_per_cm3": 4.14, "band_gap_eV": 0.9, "least_direct_gap_eV": 0.93, "magnetic_order": "none"}, "structure": {"cell": {"a": 4.615, "b": 13.671, "c": 7.001, "beta": 101.55}, "sites": [["Fe", "2a", 0, 0, 0], ["Fe", "4e", 0.142, 0.17, 0.3807], ["P", "4e", 0.0691, 0.7248, 0.8655], ["P", "4e", 0.1941, 0.5541, 0.2503], ["P", "4e", 0.2617, 0.6123, 0.6951], ["P", "4e", 0.3442, 0.1071, 0.1456], ["P", "4e", 0.3674, 0.0562, 0.5698], ["P", "4e", 0.4928, 0.22, 0.9673]], "relaxed_in": "optB86b-vdW", "starting_structure": "a calculated one from the Materials Project", "before_relaxation": {"space_group": "P2_1/c", "cell": {"a": 4.608, "b": 13.618, "c": 6.985, "beta": 101.53}, "sites": [["Fe", "2a", 0, 0, 0], ["Fe", "4e", 0.1422, 0.1695, 0.3813], ["P", "4e", 0.0733, 0.7249, 0.8643], ["P", "4e", 0.1967, 0.5535, 0.2505], ["P", "4e", 0.264, 0.613, 0.6954], ["P", "4e", 0.3458, 0.1073, 0.1465], ["P", "4e", 0.3687, 0.0559, 0.5707], ["P", "4e", 0.4926, 0.2193, 0.9687]]}}, "notes_on_the_results": {"notes": ["Relaxed FeP₄: space group P2_1/c, 30 atoms in the primitive cell, 14.42 Å³ per atom, 4.14 g/cm³", "Neighbours: Fe1 and Fe2 have 6 P at 2.17 to 2.32 Å [FeP₆ octahedron, angles 78 to 102°]. P1, P2 and P4 have 2 P at 2.18 to 2.25 Å and 2 Fe at 2.22 to 2.32 Å. P3, P5 and P6 have 3 P at 2.18 to 2.30 Å and 1 Fe at 2.17 to 2.24 Å. The shortest Fe–Fe distance is 3.50 Å.", "Elemental Fe couldn't be calculated in optB86b-vdW, so there is no formation energy.", "Magnetism: no moments survive from a start with parallel spins.", "Band gap (optB86b-vdW): 0.90 eV, indirect, from a point near k = (0.19, 0, −0.41) to a point near k = (0.19, 0, −0.25). At their nearest, the two edges' k-points lie 0.14 Å⁻¹ apart. The least direct gap is 0.93 eV, at a point near k = (0.22, 0, −0.33). Here k is in the reciprocal axes of the conventional cell."]}, "run_times": {"this_calculation": ["The learned potential PET-OMat, first guess at the structure, which DFT may not use (30 atoms): 12 s on 4 vCPUs (AMD EPYC).", "VASP, optB86b-vdW single point, 2 runs (30 atoms): 2.1 min (12 k-points, spin-polarised, light settings) and 3.4 min (56 k-points) on 32 vCPUs (Intel Xeon).", "The learned potential PET-OMat, finite-difference Hessian to precondition DFT's relaxation (30 atoms): 11 s on 4 vCPUs (AMD EPYC).", "VASP, optB86b-vdW relaxation (30 atoms, 12 k-points, 4 steps): 5.8 min on 32 vCPUs (Intel Xeon).", "VASP, optB86b-vdW single point with band energies (30 atoms, 56 k-points, bands at 157 k-points): 19 min on 32 vCPUs (AMD EPYC).", "Together these used 16 vCPU-hours."]}}